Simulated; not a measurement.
{"compound": "Ni(C9H21Si2)2", "formula": "C18H42NiSi4", "g_per_mol": 429.6, "ligands_with_charges_guessed_from_their_bond_lengths": {"C9H21Si2": "C[Si](C)(C)C=C[CH-][Si](C)(C)C, bound by 3 C"}, "crystal": "The start is a measured structure (at 140 K, Schormann et al., 2005, doi:10.1021/om0491692; COD 4060428). As it's used here, it's in C2/c and is made of molecules, with 2 C18H42NiSi4 in a primitive cell.", "method": "Plane-wave PAW DFT in VASP 6.6.1, at 520 eV, without spin–orbit coupling. rev-vdW-DF2 relaxed the crystal, with its cell and in its starting symmetry unless a mode at Γ proved clearly unstable, and the free molecule. r²SCAN-D4, r²SCAN+rVV10 and, in all but the dearest crystals, PBE0-D4 are single points on those structures. The compound is taken to stay this crystal and to evaporate whole: melting, other crystal forms, the loss of a ligand and decomposition weren't calculated, so a value doesn't show that it can be sublimed. Each molecule is in a cube that keeps it over 9 Å from its images, with a dipole correction. The crystal's k-mesh is 2×2×2 for its energies, in a primitive cell of 10.3×10.1×12.6 Å, and repeats over at least 10.5 Å for its relaxation. PBE0's exact exchange is cut off at 7 Å in both phases. No larger or smaller molecule was tried in the vapour. Every method shares rev-vdW-DF2's harmonic vibrations. The crystal has no thermal expansion or disorder, which overstates the entropy of sublimation and the pressure. The gas is ideal, with one conformer and any mirror image. Above its melting point the real pressure is the liquid's, which is lower. The vibrations come from finite differences, of 0.007 Å in the gas and 0.007 Å in the crystal, in a cell of 260 atoms at one k-point, with Phonopy and no dipole–dipole correction. Imaginary modes count as real, and none as under 8 cm⁻¹. By our own approximation, each group that can turn has a weak further spring, so that its entropy tends to a free rotor's and doesn't grow without limit.", "known_errors": ["In a check against measurements, rev-vdW-DF2 met our marks for enthalpies and temperatures, but missed our mark for changes between like compounds. They're mostly halides, carbonyls, cyclopentadienyls and β-diketonates, with no amide or alkoxide. Some vibrations, single points and gases' shapes were redone after its first scores.", "On 69 measured crystals the enthalpy's mean error was 13% in rev-vdW-DF2, 13% in r²SCAN-D4, 19% in r²SCAN+rVV10 and 11% in PBE0-D4, with biases of +8%, +3%, +17% and +3%. Part of that is the measurements', as two of one compound differ by 13% on average, in the 39 that have several. In rev-vdW-DF2 the change between 92 like pairs was off by 14 kJ/mol (81% of its mean size), with the right sign in 40 of the 53 changes of 10 kJ/mol or more.", "On 29, the kelvins at which a measured pressure is reached were off by 8%, 12%, 8% and 12%, in that order of methods, and the pressures by a mean 1.0, 1.6, 1.0 and 1.7 powers of ten. For the 16 metal-organics, hypothetical packings included, log10 of the calculated pressure over the measured one averaged +1.2, +1.9, +0.1 and +2.4, and 9 M(acac)3's entropies of sublimation were 12 to 20% too high, which r²SCAN+rVV10's high enthalpies offset.", "Hypothetical packings were off by 24% in 25 enthalpies and 15% in 6 temperatures, in rev-vdW-DF2. The worst temperature, ZrBr4's, was off by -44%.", "A second DFT program, our DFT code, repeated 44 early crystals' static energies on the same structures. It differed by a mean 1.5% in r²SCAN+rVV10, but was always lower in rev-vdW-DF2: by 4 to 7% for compounds with carbon, and by up to 18% for halides.", "In small crystals, 680 eV (six tested) or finer grids (five) moved the static energies by 0.6% at most. Another 3 Å on the least vacuum and the mesh's least repeat (eleven) moved them by up to 0.3%, or 2% in SbI3. A larger cell for the vibrations moved six crystals' entropies by up to 1.6%, and their lowest optical modes by up to 7%, but in 39 whose first cell had forces of over 0.04 eV/Å it moved the entropy by up to 6%, and in 17 of those a low mode by 10 to 58%. ", "For a random 30 early molecules of over 35 atoms, a longer search of the gas's shapes, from another seed, gained at most 0.6 kJ/mol (0.3% of the static energy). "], "spin": {"net_unpaired_electrons": "0", "about": "No other spin of the crystal's own molecule was calculated."}, "sublimation": [{"change": "Ni(C9H21Si2)2, crystal → Ni(C9H21Si2)2, gas", "static_energy_kJ_per_mol": {"rev-vdW-DF2": 127.0, "r²SCAN-D4": 109.0, "r²SCAN+rVV10": 122.7, "PBE0-D4": 110.3, "range": "18.0 kJ/mol, 15% of their mean size"}, "enthalpy_at_298_K_kJ_per_mol": {"rev-vdW-DF2": 123.9, "r²SCAN-D4": 105.9, "r²SCAN+rVV10": 119.6, "PBE0-D4": 107.2, "range": "18.0 kJ/mol, 16% of their mean size"}, "entropy_at_298_K_and_1_bar_J_per_mol_K": 235, "zero_point_change_kJ_per_mol": -2.1}], "vapour_pressure_over_the_crystal": {"°C": [25, 100, 150, 200], "log10_Pa": {"r²SCAN-D4": [-1.3, 2.4, 4.2, 5.5], "r²SCAN+rVV10": [-3.7, 0.5, 2.5, 4.0], "PBE0-D4": [-1.5, 2.3, 4.0, 5.4]}, "K_at_which_it_is_133_Pa_(1_Torr)": {"rev-vdW-DF2": 429, "r²SCAN-D4": 366, "r²SCAN+rVV10": 413, "PBE0-D4": 370, "range": "63 K, 16% of their mean size"}}, "parts_of_the_first_static_energy_kJ_per_mol": {"parting_the_rigid_molecules_in_rev-vdW-DF2": 132.1, "their_relaxing_in_the_gas_in_rev-vdW-DF2": -5.1, "the_D4_term_of_r²SCAN-D4": 84.3, "the_D4_term_of_PBE0-D4": 131.7}, "in_rev-vdW-DF2": {"mean_bonds_Å": {"measured": {"Ni–C": 2.024}, "relaxed_crystal": {"Ni–C": 2.004}, "gas": {"Ni–C": 2.004}}, "crystal": {"stability": "In its first symmetry it had an imaginary mode at Γ, so it was pushed along that and relaxed again. That lowered it by 0.8 kJ/mol, and every value is of this lower form, of which the measured one may be an average.", "density_g_per_cm3": 1.132, "short_contacts_between_molecules_Å": {"H···H": 2.21, "C···H": 2.86, "C···C": 3.58}, "lowest_optical_modes_at_Γ_cm-1": "20 29 34 35 39 42 42 48 51 52 56 59", "space_group": "P-1", "hall_symbol": "-P 1", "cell_Å_and_degrees": [10.127, 10.261, 12.592, 91.034, 90.852, 105.563], "fractional_sites": "Ni 0.8902 0.8870 0.7550; Si 0.7461 0.1524 0.8091; Si 0.7342 0.7475 0.5357; Si 0.1605 0.7426 0.7072; Si 0.7283 0.7155 0.9516; C 0.9241 0.2636 0.8371; C 0.6576 0.1003 0.9378; C 0.6409 0.2452 0.7309; C 0.7150 0.5790 0.5998; C 0.5625 0.7866 0.5363; C 0.7837 0.7262 0.3939; C 0.2950 0.9094 0.7238; C 0.1279 0.6991 0.5613; C 0.2229 0.6034 0.7688; C 0.5688 0.7059 0.8695; C 0.7663 0.5455 0.9442; C 0.6883 0.7499 0.0935; C 0.8554 0.0097 0.6481; C 0.0046 0.8400 0.8663; C 0.7563 0.0007 0.7285; C 0.8738 0.8920 0.5951; C 0.0014 0.7513 0.7775; C 0.8822 0.8553 0.9136; H 0.9856 0.2076 0.8810; H 0.9214 0.3533 0.8857; H 0.9781 0.2997 0.7633; H 0.5517 0.0382 0.9230; H 0.6521 0.1904 0.9850; H 0.7111 0.0414 0.9863; H 0.5394 0.1768 0.7099; H 0.6918 0.2829 0.6565; H 0.6242 0.3322 0.7761; H 0.6836 0.5782 0.6832; H 0.8109 0.5477 0.5975; H 0.6355 0.5010 0.5558; H 0.5131 0.7691 0.6141; H 0.4933 0.7203 0.4773; H 0.5709 0.8923 0.5148; H 0.7015 0.6511 0.3501; H 0.8768 0.6899 0.3915; H 0.8042 0.8217 0.3505; H 0.2547 0.9942 0.6993; H 0.3846 0.9106 0.6747; H 0.3316 0.9288 0.8070; H 0.0398 0.6096 0.5480; H 0.2188 0.6753 0.5275; H 0.1083 0.7833 0.5164; H 0.1441 0.5057 0.7608; H 0.2453 0.6241 0.8543; H 0.3167 0.5915 0.7312; H 0.5823 0.6878 0.7844; H 0.5356 0.7994 0.8776; H 0.4845 0.6215 0.8967; H 0.7797 0.5126 0.8623; H 0.6804 0.4680 0.9777; H 0.8599 0.5469 0.9905; H 0.6003 0.6692 0.1207; H 0.6606 0.8464 0.1023; H 0.7756 0.7538 0.1479; H 0.9365 0.1050 0.6423; H 0.1014 0.9173 0.8847; H 0.6622 0.9168 0.7212; H 0.9700 0.9102 0.5514; H 0.9148 0.6595 0.7713; H 0.8987 0.9455 0.9658"}, "gas": {"Ni(C9H21Si2)2": {"search": "The learned potential OrbMol-v2 relaxed 32 shaken starts, with any groups turned, and no other isomer tried. DFT relaxed the shape that it has in the crystal's start, and the potential's lowest. They ended within 0.3 kJ/mol.", "ligand_atoms_at_bonding_distance": "Ni has 6 C", "dipole_D": 0.07, "symmetry_within_0.3_Å": {"symmetry_number": 2, "is_chiral": true}, "lowest_modes_cm-1": "28 38 41 41 51 56 62 67 71 91 98 114", "structure_Å": "Ni 0.061 0.241 0.309; Si -1.069 -1.501 3.048; Si -2.433 0.344 -1.785; Si 1.467 3.082 -1.017; Si 1.958 -2.232 -0.641; C -0.096 -0.256 4.074; C -0.142 -3.139 2.973; C -2.741 -1.797 3.872; C -1.166 0.012 -3.139; C -3.391 -1.245 -1.448; C -3.647 1.636 -2.433; C 3.202 3.630 -1.518; C 1.015 3.906 0.616; C 0.262 3.614 -2.362; C 0.364 -3.192 -0.946; C 2.656 -1.673 -2.301; C 3.200 -3.411 0.152; C -1.706 0.523 1.094; C 1.984 0.581 0.325; C -1.338 -0.833 1.323; C -1.700 1.090 -0.213; C 1.436 1.223 -0.821; C 1.772 -0.805 0.580; H 0.052 -0.626 5.101; H -0.620 0.710 4.145; H 0.897 -0.066 3.635; H 0.859 -3.026 2.531; H -0.694 -3.883 2.376; H -0.017 -3.557 3.985; H -3.342 -2.521 3.298; H -3.320 -0.862 3.938; H -2.622 -2.193 4.894; H -0.444 -0.766 -2.848; H -0.599 0.922 -3.392; H -1.677 -0.332 -4.054; H -4.021 -1.477 -2.324; H -4.055 -1.138 -0.575; H -2.742 -2.116 -1.275; H -4.130 1.292 -3.362; H -3.139 2.589 -2.653; H -4.439 1.842 -1.695; H 3.944 3.338 -0.756; H 3.260 4.723 -1.643; H 3.505 3.165 -2.470; H 0.000 3.625 0.939; H 1.051 5.004 0.524; H 1.712 3.622 1.422; H -0.777 3.352 -2.112; H 0.508 3.142 -3.327; H 0.307 4.706 -2.509; H -0.398 -2.577 -1.447; H -0.067 -3.565 -0.004; H 0.569 -4.062 -1.592; H 1.916 -1.159 -2.934; H 3.004 -2.558 -2.860; H 3.516 -0.998 -2.170; H 3.375 -4.290 -0.489; H 2.840 -3.776 1.128; H 4.169 -2.914 0.317; H -1.733 1.208 1.955; H 2.343 1.211 1.154; H -1.578 -1.561 0.534; H -1.750 2.189 -0.218; H 1.342 0.624 -1.738; H 2.022 -1.108 1.608"}}}, "run_times": ["r²SCAN single point on a molecule, to choose its spin, in VASP (65 atoms): 89 s on 16 vCPUs (AMD EPYC).", "rev-vdW-DF2 relaxation of a crystal and its cell in VASP, 2 runs (130 atoms): 934 to 1,291 s each on 16 vCPUs (AMD EPYC).", "rev-vdW-DF2 force constants of a crystal by finite differences in VASP, 20 runs (260 atoms): 1,712 to 6,504 s each on 32 vCPUs (AMD EPYC, Intel Xeon).", "phonons and free energies from the force constants, in Phonopy, 2 runs (130 atoms): 4 s each on 4 vCPUs (AMD EPYC).", "single points on a crystal, up to r²SCAN+rVV10, in VASP (130 atoms): 1,260 s on 16 vCPUs (AMD EPYC).", "single points on a crystal, up to PBE0, in VASP (130 atoms): 9,977 s on 32 vCPUs (Intel Xeon).", "rev-vdW-DF2 single point on a molecule in its crystal's shape, in VASP (65 atoms): 303 s on 16 vCPUs (AMD EPYC).", "a search of a molecule's shapes, with the learned potential OrbMol-v2 (65 atoms): 110 s on 8 vCPUs (Intel Xeon).", "rev-vdW-DF2 relaxation of a molecule in VASP, 2 runs (65 atoms): 652 to 965 s each on 16 vCPUs (AMD EPYC).", "rev-vdW-DF2 force constants of a molecule by finite differences in VASP, 7 runs (65 atoms): 2,371 to 4,591 s each on 16 vCPUs (AMD EPYC, Intel Xeon).", "single points on a molecule, up to r²SCAN+rVV10, in VASP (65 atoms): 742 s on 16 vCPUs (AMD EPYC).", "single points on a molecule, up to PBE0, in VASP (65 atoms): 1,119 s on 16 vCPUs (AMD EPYC)."]}